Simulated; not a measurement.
{"formula": "FrHPo", "space_group": "Amm2", "property": "electric field gradients and quadrupole couplings", "method": {"name": "r²SCAN+rVV10", "program": "dft", "known_error": "In our tests on 74 crystals, 83 quadrupole couplings of various elements lay typically 10% from the measured ones, and within 25% four times in five, though small ones can be far off."}, "notes": ["The gradients are for atoms at rest. Vzz is the tensor's principal value of largest size. A coupling is the size of eQVzz/h, for the isotope's tabulated quadrupole moment Q (Stone, IAEA, INDC(NDS)-0833, 2021). A site's number counts its element's sites in the structure's order.", "Spin–orbit coupling is left out, which can move the gradients at and beside Po. In our tests it moved some heavy elements' by next to nothing, and Bi's in Bi₂Se₃ by over half.", "Our tests had no ²H.", "The remaining notes are on the crystal's structure and ground state.", "Nearly all the compounds of Fr and Po from which the hull is built are copies of like elements' compounds, so a missing competing phase is likelier than usual."], "values": {"sites": {"Fr1": {"Vzz_1e21_V_per_m2": 8.92, "asymmetry": 0.45}, "Fr2": {"Vzz_1e21_V_per_m2": null}, "H": {"Vzz_1e21_V_per_m2": 3.0, "asymmetry": 0.01, "Vzz_axis": "along b (towards a neighbouring H)", "isotope": "2H", "quadrupole_coupling_size_MHz": 0.207, "highest_NQR_line_MHz": 0.156}, "Po": {"Vzz_1e21_V_per_m2": 176, "asymmetry": 0.02}}}, "structure": {"cell": {"a": 6.466, "b": 6.318, "c": 11.07}, "sites": [["Fr", "2a", 0, 0, 0], ["Fr", "2b", 0.5, 0, 0.3362], ["H", "4d", 0, 0.0596, 0.3004], ["Po", "4c", 0.2503, 0, 0.6682]], "relaxed_in": "r²SCAN+rVV10", "starting_structure": "a guess, made by putting other elements into another crystal's structure, with its cell estimated from like compounds, by learned potentials and a fit to DFT's volumes"}, "ground_state": {"method": "r²SCAN+rVV10", "program": "dft", "energy_above_hull_meV_per_atom": 14, "magnetic_order": "none"}, "notes_on_the_results": {"notes": ["In 10²¹ V/m², Vzz comes out as +2.96 (asymmetry 0.38) at Fr2. That isn't given as a value, since it changes much with the k-points.", "Among the atoms of H, Vzz lies along 2 different directions.", "At Fr1 and Po, a coarser mesh of k-points may change the gradient by up to a quarter, or by 0.04 × 10²¹ V/m² where it is small.", "We haven't compared a gradient at Fr1 and Po with measurement, so the known error doesn't cover it."]}, "run_times": {"this_property": ["r²SCAN+rVV10 single point with electric field gradients, 2 runs (6 atoms): 27 s (800 k-points) and 47 s (1,944 k-points) on 16 vCPUs (Intel Xeon)."]}}